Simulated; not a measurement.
{"formula": "La3Mg3Co2", "space_group": "C2/m", "property": "Bader charges", "method": {"name": "r²SCAN, with Bader's analysis of the density", "program": "our DFT code", "known_error": "In our tests on over 100 crystals, our DFT code's and VASP's mean charges of an element differed by 0.01 e in the median, and by about 0.3 e at most, in perchlorates, where our DFT code's match a calculation with all the electrons."}, "notes": ["Sites are numbered by element in the order of the structure's list, and are given only where an element's atoms differ by 0.05 e or more.", "A Bader charge is not an oxidation state: in a salt it's usually smaller, and in an alloy it also counts how the atoms share the space.", "Our own script averages the atoms' charges, and gives any maximum of the density on a bond between two like atoms of a non-metal or metalloid to those atoms.", "Electrons between the atoms, as in an electride, count as an atom's unless the density has a maximum there.", "The remaining notes are on the crystal's structure and ground state.", "r²SCAN puts the magnetic metals Cr, Fe and Co too low in energy beside many of their compounds, so one that has been made can seem unstable, most of all where that element is among its competing phases.", "r²SCAN can give a metal moments that are too large, or that the real one lacks, and can choose the wrong order."], "structure": {"cell": {"a": 17.721, "b": 4.529, "c": 5.176, "beta": 100.95}, "sites": [["La", "2a", 0, 0, 0], ["La", "4i", 0.1698, 0, 0.5989], ["Mg", "2d", 0, 0.5, 0.5], ["Mg", "4i", 0.3614, 0, 0.9352], ["Co", "4i", 0.2212, 0, 0.0485]], "relaxed_in": "r²SCAN", "starting_structure": "a calculated one from the Alexandria database"}, "values": {"mean_charges_e": {"La": 0.87, "Mg": 0.23, "Co": -1.65}, "charges_of_unlike_sites_e": {"La1": 0.67, "La2": 0.97, "Mg1": -0.61, "Mg2": 0.65}, "mean_basin_volumes_Å3": {"La": 29.2, "Mg": 21.3, "Co": 26.2}}, "ground_state": {"method": "r²SCAN", "program": "our DFT code", "energy_above_hull_meV_per_atom": 100, "magnetic_order": "antiferromagnetic"}, "run_times": {"this_property": ["Our DFT code, r²SCAN single point with Bader charges (16 atoms, 288 k-points, spin-polarised): 76 s on 16 vCPUs (AMD EPYC)."]}}